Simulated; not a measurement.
{"formula": "C12H14CdN4O7S", "space_group": "Cc", "property": "Bader charges", "method": {"name": "r²SCAN+rVV10, with Bader's analysis of the density", "program": "our DFT code", "known_error": "In our tests on over 100 crystals, our DFT code's and VASP's mean charges of an element differed by 0.01 e in the median, and by about 0.3 e at most, in perchlorates, where our DFT code's match a calculation with all the electrons."}, "notes": ["Sites are numbered by element in the order of the structure's list, and are given only where an element's atoms differ by 0.05 e or more.", "A Bader charge is not an oxidation state: in a salt it's usually smaller, and in an alloy it also counts how the atoms share the space.", "Our own script averages the atoms' charges, and gives any maximum of the density on a bond between two like atoms of a non-metal or metalloid to those atoms.", "The remaining notes are on the crystal's structure and ground state.", "The gap in r²SCAN+rVV10 is typically 20 to 30% too narrow, by our tests."], "values": {"mean_charges_e": {"Cd": 1.32, "C": 0.16, "O": -0.67, "N": -0.21, "H": 0.17, "S": 0.01}, "charges_of_unlike_sites_e": {"C1": -0.04, "C2": 0.59, "C3": 0.56, "C4": -0.05, "C5": -0.02, "C6": -0.11, "C7": -0.04, "C8": -0.1, "C9": 0.6, "C10": -0.05, "C11": 0.58, "C12": -0.02, "O1": -0.54, "O2": -0.52, "O3": -0.65, "O4": -0.54, "O5": -0.55, "O6": -0.64, "O7": -1.26, "N1": 0.88, "N2": -1.31, "N3": 0.88, "N4": -1.31, "H1": 0.63, "H2": 0.11, "H3": 0.13, "H4": 0.09, "H5": 0.15, "H6": 0.03, "H7": 0.07, "H8": 0.07, "H9": 0.08, "H10": 0.14, "H11": 0.1, "H12": 0.64, "H13": 0.03, "H14": 0.04}, "mean_basin_volumes_Å3": {"Cd": 14.9, "C": 10.3, "O": 16.0, "N": 9.7, "H": 5.6, "S": 23.2}}, "structure": {"cell": {"a": 7.39, "b": 30.304, "c": 8.011, "beta": 115.97}, "sites": [["Cd", "4a", -0.0008, 0.1749, -0.0029], ["C", "4a", 0.0266, 0.4708, 0.1742], ["C", "4a", 0.0735, 0.3603, 0.4559], ["C", "4a", 0.1215, 0.2878, 0.5457], ["C", "4a", 0.1504, 0.4421, 0.7609], ["C", "4a", 0.2185, 0.4833, 0.2001], ["C", "4a", 0.2454, 0.1015, 0.8798], ["C", "4a", 0.2802, 0.4732, 0.7445], ["C", "4a", 0.3158, 0.0798, 0.2422], ["C", "4a", 0.3806, 0.1409, 0.9452], ["C", "4a", 0.3958, 0.0019, 0.1883], ["C", "4a", 0.43, 0.2134, 0.0368], ["C", "4a", 0.4567, 0.0457, 0.2313], ["O", "4a", 0.0335, 0.134, 0.3614], ["O", "4a", 0.1419, 0.3365, 0.9086], ["O", "4a", 0.1732, 0.1926, 0.3107], ["O", "4a", 0.2082, 0.1783, 0.5886], ["O", "4a", 0.2664, 0.3786, 0.1531], ["O", "4a", 0.308, 0.3074, 0.1814], ["O", "4a", 0.4893, 0.2491, 0.4936], ["N", "4a", 0.1372, 0.1675, 0.4234], ["N", "4a", 0.1913, 0.3248, 0.5047], ["N", "4a", 0.2371, 0.3418, 0.0773], ["N", "4a", 0.3118, 0.1779, 0.9871], ["H", "4a", 0.1038, 0.2698, 0.0663], ["H", "4a", 0.133, 0.3902, 0.4239], ["H", "4a", 0.131, 0.1071, 0.7375], ["H", "4a", 0.2003, 0.4084, 0.7995], ["H", "4a", 0.2185, 0.2591, 0.5863], ["H", "4a", 0.2444, 0.0076, 0.6645], ["H", "4a", 0.2401, 0.0689, 0.3252], ["H", "4a", 0.3171, 0.459, 0.1842], ["H", "4a", 0.3324, 0.0722, 0.8821], ["H", "4a", 0.3737, 0.2434, 0.0712], ["H", "4a", 0.394, 0.1107, 0.2996], ["H", "4a", 0.3766, 0.2292, 0.4244], ["H", "4a", 0.43, 0.4633, 0.7665], ["H", "4a", 0.4798, 0.0632, 0.64], ["S", "4a", 0.1064, 0.0903, 0.0135]], "relaxed_in": "r²SCAN+rVV10", "starting_structure": "a measured one from the Crystallography Open Database"}, "ground_state": {"method": "r²SCAN+rVV10", "program": "our DFT code", "energy_above_hull_meV_per_atom": 421, "magnetic_order": "none"}, "notes_on_the_results": {"notes": ["The basins leave out 3% of the cell, where the density is under 0.001 electrons per bohr³."]}, "run_times": {"this_property": ["Our DFT code, r²SCAN+rVV10 single point with Bader charges (78 atoms, 60 k-points): 80 s on 16 vCPUs (AMD EPYC)."]}}